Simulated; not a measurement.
{"formula": "BaMg2As2", "space_group": "P-3m1", "property": "core-level binding energy in X-ray photoemission", "of": {"line": "Ba 3d5/2"}, "method": {"name": "HSE06 without the valence electrons' spin–orbit coupling, with a core electron taken out of one atom in a supercell of 45 atoms, and the valence electrons relaxed (ΔSCF)", "program": "dft", "known_error": "In our tests without moments, this calculation in HSE06 put 15 measured lines of elements past Ti too low by 0.4 to 2.8 eV, and in our runs it put the 3d lines of Ba and Cs about 5 eV below estimates that add r²SCAN's shift to the metal's measured line, so only differences between one element's crystals should be set against measurements."}, "notes": ["The hole leaves the supercell charged. The DFT code adds 0.25 eV for its periodic images, with the electrons' permittivity of 7.8 to 8.0 that it gives in r²SCAN.", "Counted from the valence band's top, an energy tells as much of that top as of the atom's charge, and a spectrum that is counted from the Fermi level would lie higher.", "The energies are the calculation's own, with no measured line to set their scale. In the supercell, the DFT code's search for a lower state of the electrons was off. Satellites, vibrations and surfaces are left out.", "The remaining notes are on the crystal's structure and ground state.", "The gap in r²SCAN+rVV10 is typically 20 to 30% too narrow, by our tests."], "values": {"binding_energy_from_the_valence_band_top_eV": 775.28, "counted_from": "the valence band's top"}, "structure": {"cell": {"a": 4.47, "c": 7.724}, "sites": [["Ba", "1a", 0, 0, 0], ["Mg", "2d", "1/3", "2/3", 0.3772], ["As", "2d", "1/3", "2/3", 0.7265]], "relaxed_in": "r²SCAN+rVV10", "starting_structure": "a calculated one from the Materials Project"}, "ground_state": {"method": "r²SCAN+rVV10", "program": "dft", "energy_above_hull_meV_per_atom": 0, "magnetic_order": "none"}, "notes_on_the_results": {"notes": ["The same calculation in plain r²SCAN gives 778.33 eV. Part of that difference is the core's own, and alike in all of the element's crystals."]}, "run_times": {"this_property": ["HSE06 single point (5 atoms, 81 k-points): 7 s on 16 vCPUs (AMD EPYC).", "r²SCAN DFPT permittivity and Born charges with their ground state (5 atoms, 196 k-points, 196-point k-mesh for the density and further k-points of its own for the field's response): 18 s on 16 vCPUs (AMD EPYC).", "pydefect, image-charge correction: 1 s on 4 vCPUs (Intel Xeon).", "HSE06 ΔSCF core-level binding energy from a ground state and a spin-polarised core-hole run (45 atoms, 9 k-points): 11 min on 32 vCPUs (AMD EPYC).", "r²SCAN+rVV10 single point (5 atoms, 81 k-points): 5 s on 4 vCPUs (AMD EPYC).", "r²SCAN single point (5 atoms, 81 k-points): 5 s on 4 vCPUs (Intel Xeon).", "r²SCAN ΔSCF core-level binding energy from a ground state and a spin-polarised core-hole run (45 atoms, 9 k-points): 35 s on 16 vCPUs (AMD EPYC).", "Together these used 6.4 vCPU-hours."]}}